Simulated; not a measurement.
{"material": "AuGa₂ with Co on 1 of 7 Au sites", "family": "alloyed compounds of solder joints and wire bonds", "design": {"compound": "AuGa2", "pad_additive": "Co", "pad_percent": 10, "solder_additive": "none", "solder_percent": 10}, "formula": "Au6CoGa14", "started_from": "a measured structure of the plain compound (Wyckoff, Crystal Structures, volume 1, 1963; Crystallography Open Database 9009000)", "space_group_of_that_start": "Fm-3m", "method": "r²SCAN, at 0 K, with the cell and atoms relaxed and without spin–orbit coupling", "check_against_measurements": {"summary": "For plain compounds the change of volume passed its check against diffraction, where differences between two missed by 1.6 percentage points (root mean square, 106 crystals), or 2.1 for those of Fe and Co (19). So did an additive's effect on it in alloys without Fe or Co, missing by 0.8 in 10 series. The heat was compared with calorimetry on 52 crystals, and on 11 additions, whose effects it missed by 3.7 kJ for each mole of atoms, against a bar of 2.5, and the energy above rivals is unchecked.", "properties": {"change of volume": {"bar": "missed, with an error in an additive's effect of 1.01 percentage points in alloys with Fe or Co, the only ones that missed, against a bar of 1 and 1.7 for predicting no change", "least_change_taken_as_resolved": "2.2 percentage points"}, "heat of reaction": {"bar": "missed, with an error in a change of 11 kJ for each mole of atoms, against a bar of 8 and 27 for predicting no change", "least_change_taken_as_resolved": "11.1 kJ/mol of atoms"}}}, "warnings": "The compound is in the lowest of the ordered structures that were tried, which isn't always the one that is known, and it may form only when hot or under pressure. Most measured compounds of Cu, Ni, Fe and Co give out more heat than is calculated, so a positive heat needn't mean that one doesn't form. The rivals are the elements and a list of binary compounds, calculated in the same way, with no solid solutions or ternary compounds. Phonons aren't tested.", "volume_change_on_forming_from_the_solid_elements_percent": -0.6, "heat_of_formation_kJ_per_mole_of_atoms": -20.86, "energy_above_its_rivals_kJ_per_mole_of_atoms": 0.39, "rivals_lowest_mixture_by_shares_of_the_atoms": {"AuGa2": 0.857, "CoGa": 0.048, "CoGa3": 0.095}, "largest_move_of_an_atom_on_relaxing_angstrom": 0.19, "largest_strain_of_the_cells_shape_percent": 0.1, "passes_the_test_of_stability": true, "test_of_stability": "On relaxing, no atom moves by over 0.6 Å and the cell's shape strains by at most 12%. The crystal also lies at most 5 kJ for each mole of atoms above its rivals, or, if the compound without additives already lies above its own rivals, at most 5 kJ more than that.", "volume_cubic_angstrom_per_atom": 18.2, "density_g_per_cm3": 9.631, "structure_before_relaxing": {"cell_angstrom": [[5.6346, 3.2532, 3.4778], [-5.6346, 3.2532, 3.4778], [0.0, -6.5063, 3.4778]], "symbols": ["Au", "Ga", "Ga", "Au", "Ga", "Ga", "Au", "Ga", "Ga", "Au", "Ga", "Ga", "Au", "Ga", "Ga", "Au", "Ga", "Ga", "Co", "Ga", "Ga"], "fractional_positions": [[0.07143, 0.64286, 0.78571], [0.32143, 0.89286, 0.03571], [0.82143, 0.39286, 0.53571], [0.64286, 0.78571, 0.07143], [0.89286, 0.03571, 0.32143], [0.39286, 0.53571, 0.82143], [0.21429, 0.92857, 0.35714], [0.46429, 0.17857, 0.60714], [0.96429, 0.67857, 0.10714], [0.78571, 0.07143, 0.64286], [0.03571, 0.32143, 0.89286], [0.53571, 0.82143, 0.39286], [0.35714, 0.21429, 0.92857], [0.60714, 0.46429, 0.17857], [0.10714, 0.96429, 0.67857], [0.92857, 0.35714, 0.21429], [0.17857, 0.60714, 0.46429], [0.67857, 0.10714, 0.96429], [0.5, 0.5, 0.5], [0.75, 0.75, 0.75], [0.25, 0.25, 0.25]]}, "structure_after_relaxing": {"cell_angstrom": [[5.6304, 3.2507, 3.4803], [-5.6304, 3.2507, 3.4803], [0.0, -6.5015, 3.4803]], "symbols": ["Au", "Ga", "Ga", "Au", "Ga", "Ga", "Au", "Ga", "Ga", "Au", "Ga", "Ga", "Au", "Ga", "Ga", "Au", "Ga", "Ga", "Co", "Ga", "Ga"], "fractional_positions": [[0.07046, 0.6432, 0.78155], [0.32297, 0.89241, 0.03461], [0.79898, 0.40105, 0.53328], [0.6432, 0.78155, 0.07046], [0.89241, 0.03461, 0.32297], [0.40105, 0.53328, 0.79898], [0.21845, 0.92954, 0.3568], [0.46672, 0.20102, 0.59895], [0.96539, 0.67703, 0.10759], [0.78155, 0.07046, 0.6432], [0.03461, 0.32297, 0.89241], [0.53328, 0.79898, 0.40105], [0.3568, 0.21845, 0.92954], [0.59895, 0.46672, 0.20102], [0.10759, 0.96539, 0.67703], [0.92954, 0.3568, 0.21845], [0.20102, 0.59895, 0.46672], [0.67703, 0.10759, 0.96539], [0.5, 0.5, 0.5], [0.7316, 0.7316, 0.7316], [0.2684, 0.2684, 0.2684]]}, "additives_sites": "One ordered arrangement, the lowest that the learned potential PET-MAD found on relaxing candidates. It also gave the starting volume.", "unused_percentage": "Where the design's additive is \"none\", nothing is added, and the percentage beside it has no effect.", "run_times": ["search of arrangements with the learned potential PET-MAD (21 atoms): 22 s on 16 vCPUs (AMD EPYC).", "r²SCAN relaxation of the cell, 2 runs (21 atoms): 449 to 616 s each on 16 vCPUs (AMD EPYC, Intel Xeon).", "r²SCAN bands in the DFT code (21 atoms): 63 s on 16 vCPUs (Intel Xeon)."]}